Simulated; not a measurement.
{"material": "Ge/Si₀.₁₈₇₅Ge₀.₇₅Sn₀.₀₆₂₅ on Ge(001)", "family": "junctions of silicon, germanium and tin", "design": {"substrate": "Ge", "face": "001", "first": "Ge", "second": "Si0.1875Ge0.75Sn0.0625"}, "junction": "Ge/Si₀.₁₈₇₅Ge₀.₇₅Sn₀.₀₆₂₅ on Ge(001)", "substrate": "Ge", "face": "001", "method": "VASP. Each layer is strained to the substrate's lattice and relaxed in r²SCAN+rVV10. Its band edges are HSE06's, plus the shift that spin–orbit coupling gives the valence edge in r²SCAN. A superlattice of the two, relaxed in r²SCAN, lines them up. An alloy's conduction edge is the centre of its lowest unfolded valley. Its valence edge comes from the centre of its cell's three top levels, split again by the standard three-band formula, with its parents' calculated splitting under this strain and the cell's own strength of spin–orbit coupling.", "check_against_measurements": {"summary": "Against 19 measured junctions on (001), the barrier for holes missed by 0.10 eV on average, which passed narrowly. Most were measured by only one laboratory each, 17 have pure silicon as one side, and only three differ in tin, by up to 10%. The four barriers for electrons all join silicon to alloys with at most 35% germanium, so those in germanium-rich or tin alloys are unchecked, as are junctions of germanium with its tin alloys, the (110) face and the gaps.", "properties": {"barrier for holes": {"bar": "met", "least_change_taken_as_resolved": "0.2 eV"}, "barrier for electrons": {"bar": "missed, with only four measured junctions against the six needed, though those were 0.05 eV off on average", "least_change_taken_as_resolved": "0.2 eV"}}}, "limits": "The atoms are at rest and the interfaces abrupt. Each layer is taken as coherent and uniform, whether or not it could be grown so. This method's gaps are mostly too small, by up to about 0.3 eV in cubic III–V compounds, 0.5 in cubic II–VI ones and 0.9 in ZnO, so it can close a narrow gap that is really open. Against the centre of the top levels in cells of 256 atoms, in r²SCAN without spin–orbit coupling, an alloy's valence edge was mostly within 0.04 eV, but up to 0.12 too low in alloys of very unlike anions, whose highest, partly localised level lay up to 0.18 above it. The small cell also mixes the valleys, so the conduction edge can lie 0.3 eV above the cell's lowest level, and is then uncertain by about 0.1.", "definition": "A barrier is the step in energy that a carrier meets in passing from the first layer into the second, as the mean of the superlattice's two interfaces. For electrons it is the second layer's conduction edge less the first's, and for holes the first layer's valence edge less the second's.", "barriers_eV": {"HSE06": {"electrons": 0.037, "holes": 0.06}, "HSE06 with spin–orbit coupling": {"electrons": 0.037, "holes": 0.062}}, "alignment_as_calculated": "of type I, with both carriers in the first layer, though its smaller barrier is near enough to zero for the method's error to change the type", "first_layer": {"material": "Ge", "cell": "four atoms", "unstrained_a_by_Vegards_law_A": 5.65, "mean_strain_in_plane_percent": 0.0, "strain_along_growth_axis_percent": 0.0, "mean_tensile_stress_in_plane_GPa": -0.0, "mean_bond_lengths_A": {"Ge–Ge": 2.447}, "band_gap_eV": {"HSE06": 0.812, "HSE06 with spin–orbit coupling": 0.716}, "HSE06_valleys_above_conduction_edge_eV": {"L": [-0.0, -0.0, 0.0, 0.0], "Γ": [0.09], "Δ": [0.24, 0.24, 0.24], "X": [0.44, 0.44, 0.44]}, "r2SCAN_splitting_of_top_two_valence_bands_eV": 0.0, "structure_before_relaxing": {"cell_A": [[3.995, 0.0, 0.0], [0.0, 3.995, 0.0], [0.0, 0.0, 5.65]], "symbols": ["Ge", "Ge", "Ge", "Ge"], "positions_A": [[0.0, 0.0, 0.706], [1.998, 0.0, 2.119], [1.998, 1.998, 3.531], [0.0, 1.998, 4.944]]}, "structure_after_relaxing": {"cell_A": [[3.995, 0.0, 0.0], [0.0, 3.995, 0.0], [0.0, 0.0, 5.65]], "symbols": ["Ge", "Ge", "Ge", "Ge"], "positions_A": [[0.0, 0.0, 0.706], [1.998, 0.0, 2.119], [1.998, 1.998, 3.531], [0.0, 1.998, 4.944]]}}, "second_layer": {"material": "Si0.1875Ge0.75Sn0.0625", "cell": "one special quasirandom structure of 32 atoms", "unstrained_a_by_Vegards_law_A": 5.664, "mean_strain_in_plane_percent": -0.25, "strain_along_growth_axis_percent": 0.11, "mean_tensile_stress_in_plane_GPa": -0.3, "mean_bond_lengths_A": {"Ge–Ge": 2.449, "Ge–Sn": 2.578, "Si–Ge": 2.41, "Si–Si": 2.377, "Si–Sn": 2.541}, "band_gap_eV": {"HSE06": 0.909, "HSE06 with spin–orbit coupling": 0.815}, "HSE06_valleys_above_conduction_edge_eV": {"L": [0.02, 0.04, 0.03, 0.0], "Δ": [0.06, 0.06, 0.07], "X": [0.17, 0.16, 0.15], "Γ": [0.29]}, "splitting_of_top_two_valence_bands_from_its_parents_under_this_strain_eV": 0.024, "small_cells_own_highest_level_above_the_valence_edge_eV": 0.015, "structure_before_relaxing": {"cell_A": [[7.99, 0.0, 0.0], [0.0, 7.99, 0.0], [0.0, 0.0, 11.354]], "symbols": ["Ge", "Ge", "Ge", "Ge", "Ge", "Ge", "Ge", "Si", "Ge", "Ge", "Ge", "Ge", "Ge", "Ge", "Si", "Ge", "Ge", "Sn", "Ge", "Ge", "Ge", "Ge", "Sn", "Ge", "Si", "Si", "Si", "Ge", "Ge", "Ge", "Si", "Ge"], "positions_A": [[0.0, 0.0, 0.71], [1.998, 0.0, 2.129], [1.998, 1.998, 3.548], [0.0, 1.998, 4.968], [0.0, 0.0, 6.387], [1.998, 0.0, 7.806], [1.998, 1.998, 9.225], [0.0, 1.998, 10.645], [0.0, 3.995, 0.71], [1.998, 3.995, 2.129], [1.998, 5.993, 3.548], [0.0, 5.993, 4.968], [0.0, 3.995, 6.387], [1.998, 3.995, 7.806], [1.998, 5.993, 9.225], [0.0, 5.993, 10.645], [3.995, 0.0, 0.71], [5.993, 0.0, 2.129], [5.993, 1.998, 3.548], [3.995, 1.998, 4.968], [3.995, 0.0, 6.387], [5.993, 0.0, 7.806], [5.993, 1.998, 9.225], [3.995, 1.998, 10.645], [3.995, 3.995, 0.71], [5.993, 3.995, 2.129], [5.993, 5.993, 3.548], [3.995, 5.993, 4.968], [3.995, 3.995, 6.387], [5.993, 3.995, 7.806], [5.993, 5.993, 9.225], [3.995, 5.993, 10.645]]}, "structure_after_relaxing": {"cell_A": [[7.99, 0.0, 0.0], [0.0, 7.99, 0.0], [0.0, 0.0, 11.341]], "symbols": ["Ge", "Ge", "Ge", "Ge", "Ge", "Ge", "Ge", "Si", "Ge", "Ge", "Ge", "Ge", "Ge", "Ge", "Si", "Ge", "Ge", "Sn", "Ge", "Ge", "Ge", "Ge", "Sn", "Ge", "Si", "Si", "Si", "Ge", "Ge", "Ge", "Si", "Ge"], "positions_A": [[0.098, 0.0, 0.625], [1.995, -0.018, 2.13], [2.002, 2.004, 3.536], [0.01, 2.021, 4.984], [0.005, -0.03, 6.358], [1.997, -0.028, 7.827], [1.977, 2.026, 9.234], [0.097, 2.019, 10.699], [-0.012, 3.997, 0.729], [2.022, 4.015, 2.114], [1.996, 5.986, 3.532], [-0.002, 5.965, 4.927], [0.027, 4.021, 6.387], [1.993, 4.027, 7.823], [2.002, 5.971, 9.206], [0.011, 5.972, 10.566], [3.904, -0.027, 0.649], [6.001, -0.019, 2.136], [5.987, 2.117, 3.592], [3.984, 2.016, 4.992], [3.987, -0.027, 6.363], [5.99, -0.111, 7.755], [6.012, 1.998, 9.242], [3.903, 2.047, 10.722], [4.009, 4.023, 0.749], [5.97, 4.021, 2.125], [5.991, 5.875, 3.582], [3.994, 5.97, 4.933], [3.966, 4.018, 6.392], [5.994, 4.1, 7.75], [5.99, 5.986, 9.207], [3.985, 5.946, 10.59]]}}, "superlattice_before_relaxing": {"cell_A": [[7.99, 0.0, 0.0], [0.0, 7.99, 0.0], [0.0, 0.0, 33.961]], "symbols": ["Ge", "Ge", "Ge", "Ge", "Ge", "Ge", "Ge", "Ge", "Ge", "Ge", "Ge", "Ge", "Ge", "Ge", "Ge", "Ge", "Ge", "Ge", "Ge", "Ge", "Ge", "Ge", "Ge", "Ge", "Ge", "Ge", "Ge", "Ge", "Ge", "Ge", "Ge", "Ge", "Ge", "Ge", "Ge", "Ge", "Ge", "Ge", "Ge", "Ge", "Ge", "Ge", "Ge", "Ge", "Ge", "Ge", "Ge", "Ge", "Ge", "Ge", "Ge", "Ge", "Ge", "Ge", "Ge", "Si", "Ge", "Ge", "Ge", "Ge", "Ge", "Ge", "Si", "Ge", "Ge", "Sn", "Ge", "Ge", "Ge", "Ge", "Sn", "Ge", "Si", "Si", "Si", "Ge", "Ge", "Ge", "Si", "Ge", "Ge", "Ge", "Ge", "Ge", "Ge", "Ge", "Ge", "Ge", "Ge", "Sn", "Ge", "Ge", "Si", "Si", "Si", "Ge"], "positions_A": [[7.99, 7.99, 0.706], [1.998, 7.99, 2.119], [1.998, 1.998, 3.531], [7.99, 1.998, 4.944], [7.99, 7.99, 6.356], [1.998, 7.99, 7.769], [1.998, 1.998, 9.181], [7.99, 1.998, 10.594], [7.99, 7.99, 12.006], [1.998, 7.99, 13.419], [1.998, 1.998, 14.831], [7.99, 1.998, 16.244], [7.99, 3.995, 0.706], [1.998, 3.995, 2.119], [1.998, 5.993, 3.531], [7.99, 5.993, 4.944], [7.99, 3.995, 6.356], [1.998, 3.995, 7.769], [1.998, 5.993, 9.181], [7.99, 5.993, 10.594], [7.99, 3.995, 12.006], [1.998, 3.995, 13.419], [1.998, 5.993, 14.831], [7.99, 5.993, 16.244], [3.995, 7.99, 0.706], [5.993, 7.99, 2.119], [5.993, 1.998, 3.531], [3.995, 1.998, 4.944], [3.995, 7.99, 6.356], [5.993, 7.99, 7.769], [5.993, 1.998, 9.181], [3.995, 1.998, 10.594], [3.995, 7.99, 12.006], [5.993, 7.99, 13.419], [5.993, 1.998, 14.831], [3.995, 1.998, 16.244], [3.995, 3.995, 0.706], [5.993, 3.995, 2.119], [5.993, 5.993, 3.531], [3.995, 5.993, 4.944], [3.995, 3.995, 6.356], [5.993, 3.995, 7.769], [5.993, 5.993, 9.181], [3.995, 5.993, 10.594], [3.995, 3.995, 12.006], [5.993, 3.995, 13.419], [5.993, 5.993, 14.831], [3.995, 5.993, 16.244], [0.098, 0.0, 17.575], [1.995, 7.972, 19.08], [2.002, 2.004, 20.486], [0.01, 2.021, 21.934], [0.005, 7.961, 23.308], [1.997, 7.963, 24.777], [1.977, 2.026, 26.184], [0.097, 2.019, 27.649], [7.978, 3.997, 17.679], [2.022, 4.015, 19.064], [1.996, 5.986, 20.482], [7.988, 5.965, 21.877], [0.027, 4.021, 23.337], [1.993, 4.027, 24.773], [2.002, 5.971, 26.156], [0.011, 5.972, 27.516], [3.904, 7.964, 17.599], [6.001, 7.971, 19.086], [5.987, 2.117, 20.542], [3.984, 2.016, 21.942], [3.987, 7.964, 23.313], [5.99, 7.88, 24.705], [6.012, 1.998, 26.192], [3.903, 2.047, 27.672], [4.009, 4.023, 17.699], [5.97, 4.021, 19.075], [5.991, 5.875, 20.532], [3.994, 5.97, 21.883], [3.966, 4.018, 23.342], [5.994, 4.1, 24.7], [5.99, 5.986, 26.157], [3.985, 5.946, 27.54], [0.098, 0.0, 28.916], [1.995, 7.972, 30.421], [2.002, 2.004, 31.827], [0.01, 2.021, 33.275], [7.978, 3.997, 29.02], [2.022, 4.015, 30.405], [1.996, 5.986, 31.823], [7.988, 5.965, 33.218], [3.904, 7.964, 28.939], [6.001, 7.971, 30.427], [5.987, 2.117, 31.883], [3.984, 2.016, 33.282], [4.009, 4.023, 29.04], [5.97, 4.021, 30.415], [5.991, 5.875, 31.873], [3.994, 5.97, 33.224]]}, "superlattice_after_relaxing": {"cell_A": [[7.99, 0.0, 0.0], [0.0, 7.99, 0.0], [0.0, 0.0, 33.961]], "symbols": ["Ge", "Ge", "Ge", "Ge", "Ge", "Ge", "Ge", "Ge", "Ge", "Ge", "Ge", "Ge", "Ge", "Ge", "Ge", "Ge", "Ge", "Ge", "Ge", "Ge", "Ge", "Ge", "Ge", "Ge", "Ge", "Ge", "Ge", "Ge", "Ge", "Ge", "Ge", "Ge", "Ge", "Ge", "Ge", "Ge", "Ge", "Ge", "Ge", "Ge", "Ge", "Ge", "Ge", "Ge", "Ge", "Ge", "Ge", "Ge", "Ge", "Ge", "Ge", "Ge", "Ge", "Ge", "Ge", "Si", "Ge", "Ge", "Ge", "Ge", "Ge", "Ge", "Si", "Ge", "Ge", "Sn", "Ge", "Ge", "Ge", "Ge", "Sn", "Ge", "Si", "Si", "Si", "Ge", "Ge", "Ge", "Si", "Ge", "Ge", "Ge", "Ge", "Ge", "Ge", "Ge", "Ge", "Ge", "Ge", "Sn", "Ge", "Ge", "Si", "Si", "Si", "Ge"], "positions_A": [[7.973, 7.988, 0.661], [1.996, 7.983, 2.075], [1.998, 1.981, 3.521], [7.993, 1.991, 4.941], [7.99, 7.99, 6.359], [1.998, 7.99, 7.771], [1.997, 1.995, 9.186], [7.988, 1.99, 10.6], [7.994, 7.991, 12.032], [2.006, 7.993, 13.454], [2.006, 2.04, 14.83], [7.996, 2.029, 16.235], [8.008, 3.993, 0.731], [1.999, 4.0, 2.146], [1.997, 6.007, 3.532], [7.989, 5.997, 4.943], [7.993, 3.994, 6.352], [1.997, 3.995, 7.772], [1.997, 5.995, 9.186], [7.989, 6.0, 10.6], [7.982, 3.995, 11.996], [2.0, 3.995, 13.378], [2.005, 5.953, 14.822], [8.005, 5.967, 16.237], [4.013, 7.985, 0.672], [5.995, 7.993, 2.107], [5.993, 1.993, 3.531], [3.993, 1.99, 4.941], [3.996, 7.99, 6.36], [5.994, 7.991, 7.768], [5.995, 1.992, 9.182], [3.999, 1.992, 10.594], [3.993, 7.991, 12.019], [5.986, 7.99, 13.44], [5.987, 2.007, 14.841], [3.993, 2.055, 16.264], [3.979, 3.996, 0.727], [5.992, 3.989, 2.12], [5.994, 5.994, 3.525], [3.997, 5.998, 4.942], [3.993, 3.994, 6.353], [5.994, 3.994, 7.769], [5.995, 5.997, 9.181], [3.998, 5.999, 10.594], [4.006, 3.996, 11.992], [5.993, 3.998, 13.421], [5.988, 5.986, 14.849], [3.983, 5.939, 16.264], [0.079, 0.005, 17.586], [1.999, 8.004, 19.061], [2.0, 2.004, 20.502], [0.009, 2.021, 21.945], [0.008, 7.956, 23.306], [1.995, 7.962, 24.78], [1.975, 2.025, 26.186], [0.099, 2.017, 27.652], [7.954, 3.996, 17.704], [2.025, 3.983, 19.05], [2.001, 5.988, 20.444], [7.997, 5.965, 21.865], [0.029, 4.026, 23.337], [1.991, 4.028, 24.777], [2.001, 5.972, 26.155], [0.011, 5.973, 27.51], [3.918, 7.995, 17.588], [5.993, 7.972, 19.108], [5.985, 2.117, 20.562], [3.981, 2.016, 21.954], [3.981, 7.961, 23.316], [5.99, 7.876, 24.703], [6.013, 1.997, 26.192], [3.9, 2.046, 27.674], [4.028, 3.995, 17.702], [5.963, 4.019, 19.102], [5.983, 5.874, 20.547], [3.982, 5.97, 21.881], [3.961, 4.021, 23.346], [5.994, 4.103, 24.699], [5.989, 5.986, 26.155], [3.985, 5.947, 27.534], [0.101, -0.004, 28.914], [1.995, 7.96, 30.426], [2.004, 2.008, 31.802], [0.012, 2.029, 33.239], [7.98, 4.002, 29.013], [2.023, 4.027, 30.403], [1.995, 5.983, 31.855], [7.964, 5.956, 33.243], [3.901, 7.958, 28.94], [6.002, 7.967, 30.423], [5.987, 2.127, 31.857], [3.983, 2.022, 33.251], [4.006, 4.029, 29.033], [5.97, 4.027, 30.398], [5.994, 5.867, 31.865], [4.021, 5.964, 33.24]]}, "run_times": ["r²SCAN+rVV10 relaxation of a strained layer in VASP, 2 runs (4 to 32 atoms): 76 to 1,732 s each on 16 vCPUs (AMD EPYC, Intel Xeon).", "r²SCAN and HSE06 levels of a strained layer in VASP, 2 runs (4 to 32 atoms): 237 to 3,240 s each on 16 vCPUs (AMD EPYC, Intel Xeon).", "r²SCAN levels of a strained layer, without and with spin–orbit coupling, in VASP, 2 runs (4 to 32 atoms): 44 to 937 s each on 16 vCPUs (AMD EPYC).", "r²SCAN relaxation of the superlattice in VASP (96 atoms): 2,196 s on 60 vCPUs (Intel Xeon)."]}